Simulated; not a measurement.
{"formula": "Tl2Hg3S4", "space_group": "C2/c", "property": "the gap and the moments in a hybrid functional", "method": {"name": "a hybrid functional, starting from the crystal as relaxed in r²SCAN+rVV10", "program": "dft", "settings": {"hybrid": "r2SCAN0"}, "run_in": "r²SCAN0", "as_run": ["The DFT code calculated the crystal as relaxed in r²SCAN+rVV10, with no atom moved, in r²SCAN0, which has 25% exact exchange at every range, with the rest of exchange and correlation from r²SCAN."], "in_general": "Bands and any moments are made self-consistent in the hybrid from the ground state's magnetic order, with atoms held and without spin–orbit coupling. The less a crystal screens, the more exact exchange it needs. In our tests against 125 nonmagnetic solids' measured gaps, HSE06 was mostly nearer where PBE0 gave under 5 eV, which averaged 0.5 too wide. PBE0 was nearer above. Beyond 6.5 eV both fell short. The DFT code gives the levels and the moments, and our own scripts find the band edges among them.", "caveats": ["Spin–orbit coupling, which is left out, may narrow this gap. In our tests on 202 insulators with thallium, pooled over methods from PBE and r²SCAN to hybrids and G₀W₀, it took 0.15 eV off the gap in the median, and up to 1.0."]}, "notes": ["The DFT code calculated the crystal as relaxed in r²SCAN+rVV10, with no atom moved, in r²SCAN0, which has 25% exact exchange at every range, with the rest of exchange and correlation from r²SCAN."], "values": {"band_gap_by_r²SCAN0_in_eV": 3.18}, "structure": {"cell": {"a": 11.538, "b": 6.734, "c": 12.999, "beta": 114.91}, "sites": [["Tl", "8f", 0.1744, 0.0786, 0.0499], ["Hg", "4e", 0, 0.125, 0.25], ["Hg", "8f", 0.059, 0.3869, 0.6527], ["S", "8f", 0.0888, 0.3516, 0.4265], ["S", "8f", 0.1804, 0.1117, 0.7556]], "relaxed_in": "r²SCAN+rVV10", "starting_structure": "a measured one from the Crystallography Open Database"}, "notes_on_the_results": {"notes": ["Band gap (r²SCAN0): 3.18 eV, indirect, from a point near k = (0.73, 0.4, −0.24) to Γ. The least direct gap is 3.26 eV, at the zone-boundary point k = (0.5, 0.5, 0). Spin–orbit coupling, which is left out, may narrow this gap. In our tests on 202 insulators with thallium, pooled over methods from PBE and r²SCAN to hybrids and G₀W₀, it took 0.15 eV off the gap in the median, and up to 1.0. r²SCAN+rVV10's own gap is 1.77 eV, and its least direct gap is 1.98 eV. Here k is in the reciprocal axes of the conventional cell."]}, "run_times": {"this_calculation": ["r²SCAN0 single point with band energies (18 atoms, 24 k-points, bands at 4 k-points): 2.2 min on 16 vCPUs (AMD EPYC)."]}}